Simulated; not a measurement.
{"formula": "CrSnV3Te8", "space_group": "R3m", "property": "relaxed structure and formation energy", "method": {"name": "r²SCAN+rVV10", "program": "dft"}, "notes": ["A learned potential took the relaxation's first steps, and DFT finished it. No distortion of lower symmetry was looked for, except any that an order of spins or orbitals brings, so the crystal may be unstable against one.", "The values with spin–orbit coupling rest on a further run, with no atom moved and the spins started along c. All the others leave it out.", "The hull is built from a list of measured and predicted phases of these elements, in the same method. Most of those were relaxed by a learned potential and then loosely by DFT, which in a few left the potential's cell as it was.", "In our tests the cohesive energies of 22 transition metals missed by 0.4 eV per atom on average, and a compound carries its elements' errors in proportion.", "The states at the Fermi level are averaged over about 0.1 eV.", "A label such as Te1 counts that element's sites, in the structure's order.", "Our list of phases has no other structure of this formula, so none was compared.", "r²SCAN+rVV10 can give a metal moments that are too large, or that the real one lacks, and can choose the wrong order."], "values": {"formation_energy_eV_per_atom": -0.451, "energy_above_hull_meV_per_atom": 47, "cohesive_energy_eV_per_atom": 3.69, "band_gap_eV": 0.0, "states_at_fermi_level_per_eV_per_atom": 0.24, "unenhanced_sommerfeld_coefficient_mJ_per_K2_per_mol_of_atoms": 0.56, "density_g_per_cm3": 6.14, "volume_Å3_per_atom": 27.99, "magnetic_order": "ferromagnetic", "kind_of_order_is_decided_in_this_method": true, "net_moment_μB_per_formula_unit": 8.75, "formation_energy_with_spin_orbit_eV_per_atom": -0.446, "band_gap_with_spin_orbit_eV": 0.0, "dimensions_of_bonding": 3, "is_polar": true, "nearest_neighbours_Å": {"V–Te": 2.67, "Cr–Te": 2.71, "Sn–Te": 2.77}, "neighbours": {"Cr": "6 Te (3 at 2.71 and 3 at 2.79 Å) [CrTe₆ octahedron, angles 79 to 95°]", "Sn": "4 Te (3 at 2.77 and 1 at 2.82 Å) [SnTe₄ tetrahedron, angles 104 to 115°]", "V": "6 Te at 2.67 to 2.90 Å and 2 V at 3.32 Å [VTe₆ octahedron, angles 73 to 103°]", "Te1": "1 Sn at 2.82 Å and 3 V at 2.90 Å", "Te2": "3 V at 2.67 Å", "Te3": "1 Sn at 2.77 Å, 1 Cr at 2.79 Å and 2 V at 2.86 Å", "Te4": "2 V at 2.70 Å and 1 Cr at 2.71 Å"}, "shortest_distances_of_other_pairs_Å": {"Cr–V": 3.8}, "lowest_mixture_of_other_formulas": [{"formula": "VTe2", "space_group": "Pa-3", "share_of_atoms": 0.5, "formation_energy_eV_per_atom": -0.547, "structure_is_by_analogy": true}, {"formula": "Cr3VTe6", "space_group": "R-3", "share_of_atoms": 0.256, "formation_energy_eV_per_atom": -0.499, "structure_is_from": "our own calculations"}, {"formula": "SnTe", "space_group": "Fm-3m", "share_of_atoms": 0.154, "formation_energy_eV_per_atom": -0.283, "structure_is_from": "the Materials Project"}, {"formula": "V3Te4", "space_group": "C2/m", "share_of_atoms": 0.09, "formation_energy_eV_per_atom": -0.595, "structure_is_from": "the Materials Project"}], "energy_above_that_mixture_meV_per_atom": 47}, "structure": {"cell": {"a": 7.912, "c": 20.132}, "sites": [["Cr", "3a", 0, 0, 0], ["Sn", "3a", 0, 0, 0.3695], ["V", "9b", 0.14, 0.86, 0.8373], ["Te", "3a", 0, 0, 0.2293], ["Te", "3a", 0, 0, 0.7451], ["Te", "9b", 0.1497, 0.8503, 0.0939], ["Te", "9b", 0.1719, 0.8281, 0.5891]], "relaxed_in": "r²SCAN+rVV10", "before_relaxation": {"source": "a calculated one, made by putting other elements into a structure from the Materials Project or the Crystallography Open Database and relaxing it with the learned potential PET-OMat", "space_group": "R3m", "cell": {"a": 7.934, "c": 20.339}, "sites": [["Cr", "3a", 0, 0, 0], ["Sn", "3a", 0, 0, 0.369], ["V", "9b", 0.1399, 0.8601, 0.8391], ["Te", "3a", 0, 0, 0.2275], ["Te", "3a", 0, 0, 0.7479], ["Te", "9b", 0.1469, 0.8531, 0.0958], ["Te", "9b", 0.1713, 0.8287, 0.5889]]}}, "notes_on_the_results": {"notes": ["Through its 6 Te, Cr shares edges with 6 V, and corners with 3 Sn. Through its 4 Te, Sn shares corners with 3 Cr and 9 V. Through its 6 Te, V shares edges with 2 Cr and 4 V, and corners with 3 Sn.", "The formation energy is relative to antiferromagnetic bcc Cr, grey Sn, bcc V and trigonal Te."], "on_the_method": {"known_error": "On compounds with a large volume per atom in our tests, it missed measured formation enthalpies by 0.06 eV per atom and volumes by 1.7% on average. Its competing phases and elements may have used any of our builds. Put on one zero, their energies agreed within 0.13 meV per atom in nine of ten, but about one magnetic run in fifty ended in another state."}}, "run_times": {"relaxation_and_ground_state": ["The learned potential PET-OMat, first guess at the structure, which DFT may not use (13 atoms): 10 s on 4 vCPUs (AMD EPYC).", "r²SCAN+rVV10 single point (13 atoms, 3×3×3 k-mesh, spin-polarised): 21 s on 4 vCPUs (AMD EPYC).", "r²SCAN+rVV10 single point, 14 runs (spin-polarised): from 10 s (13 atoms, 108 k-points, light settings) to 2.0 min (26 atoms, 200 k-points) on 16 vCPUs (AMD EPYC), summing to 7.0 min.", "r²SCAN+rVV10 relaxation, 2 runs (spin-polarised): 32 s (13 atoms, 5×5×5 k-mesh, 7 steps) and 87 s (26 atoms, 64 k-points, 5 steps) on 16 vCPUs (AMD EPYC).", "r²SCAN+rVV10 single point with band energies (13 atoms, 400 k-points, bands at 90 k-points, spin-polarised): 71 s on 16 vCPUs (AMD EPYC).", "r²SCAN+rVV10 single point with density of states (13 atoms, 4×4×4 k-mesh, 8×8×8 k-mesh for the density of states, spin-polarised): 26 s on 16 vCPUs (AMD EPYC).", "r²SCAN+rVV10+SOC single point with density of states (13 atoms, 4×4×4 k-mesh, 8×8×8 k-mesh for the density of states): 81 s on 16 vCPUs (AMD EPYC).", "Together these used 3.2 vCPU-hours."]}}